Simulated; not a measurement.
{"formula": "AgC4PN4F2", "space_group": "Pbcm", "property": "orbital make-up of the electronic states", "method": {"name": "r²SCAN, with Löwdin's projections of the states", "program": "our DFT code", "known_error": "In our tests on 61 crystals, our DFT code and VASP agreed within 0.05 eV on a centre and 1 point on a share nine times in ten, but another choice of orbitals often changes a share by 10 to 60% of itself, and typically moves a centre by 0.1 eV, or by 0.3 for an early metal's d and 0.7 for a metal's p."}, "notes": ["Our DFT code projects the states on free atoms' orbitals, made orthogonal by Löwdin's method, and our own script averages over energy, so counts and shares are approximate.", "A shell's centre is the mean energy of the middle 80% of its filled states, over all its element's atoms, and its marks are the means around their 10% and 90% points. Its count includes its share of the bonds, so a formally empty shell has one too.", "What a shell has below the lowest energy that is counted, as in the 2s bands of N, O and F, is left out, so its count can be short.", "Energies are from the valence-band top, and states are counted down to −12 eV. A shell may have gaps between its marks, so its centre is a mean and needn't be a level. Weight in a distant band can pull a mark far out, and the centre too.", "The shares of the highest filled and the lowest empty state are means over any states that are degenerate with them. Those within 0.3 eV can differ, since a flatter band nearby can outweigh that state.", "The rest of the states lies in shells that aren't named, such as most elements' outer s, or in no orbital, as between the atoms. Most metals' empty p shells aren't projected on, so their neighbours' counts and shares take in part of that weight.", "The remaining notes are on the crystal's structure and ground state.", "r²SCAN puts Cu's and Ag's filled d levels too high, so such a compound's gap is typically 0.6 to 1.1 eV too narrow, and can close."], "structure": {"cell": {"a": 5.868, "b": 18.685, "c": 7.889}, "sites": [["Ag", "4d", 0.1156, 0.1462, 0.25], ["C", "4d", 0.3267, 0.9782, 0.25], ["C", "4d", 0.4271, 0.2962, 0.25], ["C", "8e", 0.2452, 0.6396, 0.5862], ["P", "4d", 0.4532, 0.8876, 0.25], ["N", "4d", 0.2466, 0.0344, 0.25], ["N", "4d", 0.351, 0.2393, 0.25], ["N", "8e", 0.1197, 0.6546, 0.0205], ["F", "8e", 0.3717, 0.0891, 0.6042]], "relaxed_in": "r²SCAN", "starting_structure": "a calculated one from the Materials Cloud three-dimensional crystals database, as copied in the data set Massive Atomic Diversity"}, "values": {"filled_shells": {"Ag 4d": {"electrons_per_atom": 9.8, "centre_eV": -0.75, "lower_mark_eV": -3.6, "upper_mark_eV": -0.1}, "C 2p": {"electrons_per_atom": 2.4, "centre_eV": -3.75, "lower_mark_eV": -7.9, "upper_mark_eV": -2.3}, "P 3p": {"electrons_per_atom": 1.8, "centre_eV": -8.83, "lower_mark_eV": -9.7, "upper_mark_eV": -5.1}, "N 2p": {"electrons_per_atom": 3.5, "centre_eV": -3.59, "lower_mark_eV": -5.6, "upper_mark_eV": -2.3}, "F 2p": {"electrons_per_atom": 5.4, "centre_eV": -5.14, "lower_mark_eV": -8.5, "upper_mark_eV": -3.2}}, "shares_within_0.3_eV_of_the_valence_band_top_percent": {"Ag 4d": 78, "N 2p": 9, "C 2p": 4, "the rest": 8}, "shares_within_0.3_eV_of_the_conduction_band_bottom_percent": {"N 2p": 45, "C 2p": 39, "F 2p": 2, "Ag 4d": 1, "the rest": 13}, "shares_of_the_highest_filled_state_percent": {"Ag 4d": 75, "N 2p": 11, "C 2p": 5, "the rest": 9}, "shares_of_the_lowest_empty_state_percent": {"N 2p": 43, "C 2p": 36, "Ag 4d": 2, "F 2p": 1, "the rest": 17}}, "ground_state": {"method": "r²SCAN", "program": "our DFT code", "energy_above_hull_meV_per_atom": 572, "magnetic_order": "none"}, "run_times": {"this_property": ["Our DFT code, r²SCAN single point with density of states (48 atoms, 60 k-points, 210-point k-mesh for the density of states): 93 s on 16 vCPUs (Intel Xeon)."]}}